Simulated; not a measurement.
{"formula": "AcAgO2", "space_group": "P6_3/mmc", "property": "spin–orbit splittings at the band edges", "method": {"name": "r²SCAN with spin–orbit coupling", "program": "dft", "known_error": "In our tests on 11 semiconductors with no atom heavier than tellurium, r²SCAN's split-off energies were typically 5% under the measured ones (in Carrier and Wei, arXiv:cond-mat/0403409), while its gaps are usually too narrow, and its spin splittings have had only one test against measurement (Sakano et al., arXiv:1205.3005)."}, "notes": ["The bands, and so the gap, were made self-consistent with spin–orbit coupling, with no atom moved.", "The crystal has an inversion, which with time reversal keeps every level twofold, so no band's spins are split.", "The remaining notes are on the crystal's structure and ground state.", "r²SCAN puts Cu's and Ag's filled d levels too high, so such a compound's gap is typically 0.8 to 1.5 eV too narrow, and can close.", "With spin–orbit coupling a gap in r²SCAN is usually too narrow, so it needn't be nearer the real one than the gap without."], "values": {"r²SCAN_gap_without_the_coupling_eV": 2.9, "r²SCAN_gap_with_the_coupling_eV": 2.77, "valence_top_at": "M", "conduction_bottom_at": "Γ", "valence_spin_splitting_meV": 0, "valence_spin_splitting_coefficient_α_eV_Å": 0, "conduction_spin_splitting_meV": 0, "conduction_spin_splitting_coefficient_α_eV_Å": 0}, "structure": {"cell": {"a": 3.991, "c": 12.311}, "sites": [["Ag", "2c", "1/3", "2/3", 0.25], ["Ac", "2a", 0, 0, 0], ["O", "4f", "1/3", "2/3", 0.0848]], "relaxed_in": "r²SCAN", "starting_structure": "a guess, made by putting other elements into another crystal's structure, and relaxing or resizing it with learned potentials"}, "ground_state": {"method": "r²SCAN", "program": "dft", "energy_above_hull_meV_per_atom": 47, "magnetic_order": "none"}, "notes_on_the_results": {"notes": ["Without the coupling, the valence edge at M has three levels within 298 meV. With it, the second pair of levels there lies 237 meV lower than the first, and the third 437 meV lower. The closest fit to one threefold level has a split-off energy of 271 meV, with the reverse of the coupling's sign in p orbitals. That doesn't count as a value, since without the coupling another level lies only 176 meV beyond them, and may be among those pairs.", "Without the coupling, the conduction edge isn't a threefold level that lies clear of the other bands, so it gets no split-off energy."]}, "run_times": {"this_property": ["r²SCAN+SOC single point with band energies (8 atoms, 72 k-points, with a search for the band edges over many further k-points): 21 s on 16 vCPUs (AMD EPYC)."]}}